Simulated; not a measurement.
{"formula": "SrIn2Al2", "space_group": "I4/mmm", "property": "orbital make-up of the electronic states", "method": {"name": "r²SCAN, with Löwdin's projections of the states", "program": "our DFT code", "known_error": "In our tests on 61 crystals, our DFT code and VASP agreed within 0.05 eV on a centre and 1 point on a share nine times in ten, but another choice of orbitals often changes a share by 10 to 60% of itself, and typically moves a centre by 0.1 eV, or by 0.3 for an early metal's d and 0.7 for a metal's p."}, "notes": ["Our DFT code projects the states on free atoms' orbitals, made orthogonal by Löwdin's method, and our own script averages over energy, so counts and shares are approximate.", "A shell's centre is the mean energy of the middle 80% of its filled states, over all its element's atoms, and its marks are the means around their 10% and 90% points. Its count includes its share of the bonds, so a formally empty shell has one too.", "Energies are from the Fermi level, and states are counted down to −17 eV. A shell may have gaps between its marks, so its centre is a mean and needn't be a level. Weight in a distant band can pull a mark far out, and the centre too.", "Densities of states are of both spins, and are converged to about 5%, except beside narrow peaks and in dips. Those at the Fermi level are averaged over about 0.1 eV, so beside a steep edge they take in its tail.", "The rest of the states lies in shells that aren't named, such as most elements' outer s, or in no orbital, as between the atoms. Most metals' empty p shells aren't projected on, so their neighbours' counts and shares take in part of that weight.", "The empty d shell of Sr is projected on for the shares, and not for the counts.", "The d shell of Sr is wide enough to take in part of the neighbours' states, so its weight at the Fermi level can be too high.", "These states are calculated without spin–orbit coupling, which would split In 5p."], "structure": {"cell": {"a": 4.73, "c": 11.386}, "sites": [["Sr", "2a", 0, 0, 0], ["In", "4d", 0, 0.5, 0.25], ["Al", "4e", 0, 0, 0.3874]], "relaxed_in": "r²SCAN", "starting_structure": "a calculated one from the Alexandria database"}, "values": {"filled_shells": {"In 5s": {"electrons_per_atom": 1.1, "centre_eV": -5.79, "lower_mark_eV": -8.9, "upper_mark_eV": -1.5}, "In 5p": {"electrons_per_atom": 2.2, "centre_eV": -3.28, "lower_mark_eV": -7.4, "upper_mark_eV": -0.8}, "Al 3p": {"electrons_per_atom": 2.4, "centre_eV": -2.98, "lower_mark_eV": -6.8, "upper_mark_eV": -0.8}}, "states_at_the_fermi_level_per_eV_per_atom": 0.18, "mean_states_per_eV_per_atom_in_ranges_from_the_fermi_level": {"−1.5 to 0 eV": 0.34, "−0.3 to 0 eV": 0.2, "0 to 0.3 eV": 0.18, "0 to 1.5 eV": 0.44}, "shares_at_the_fermi_level_percent": {"Al 3p": 40, "In 5p": 26, "Sr 4d": 14, "In 5s": 14, "the rest": 6}, "states_at_the_fermi_level_per_eV_per_atom_of_its_element": {"Sr 4d": 0.13, "In 5s": 0.063, "In 5p": 0.12, "Al 3p": 0.18}}, "ground_state": {"method": "r²SCAN", "program": "our DFT code", "energy_above_hull_meV_per_atom": 51, "magnetic_order": "none"}, "notes_on_the_results": {"notes": ["Within 1.5 eV of the Fermi level the density of states, per eV and atom and averaged over about 0.1 eV, is highest (0.80) at +0.95 eV. Within 1.5 eV of the Fermi level it is lowest (0.16) at +0.05 eV."]}, "run_times": {"this_property": ["Our DFT code, r²SCAN single point with density of states, 2 runs (5 atoms, 8×8×8 k-mesh, 15×15×15 k-mesh for the density of states): 27 s each on 4 vCPUs (AMD EPYC).", "Of these, the runs added for the analysis of the shells (methods run: r²SCAN) used 1.8 vCPU-minutes.", "Of these, the runs added for the analysis of the Fermi level (methods run: r²SCAN) used 1.8 vCPU-minutes.", "A calculation may also rest on runs that weren't added for it."]}}